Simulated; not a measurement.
{"formula": "NaYSn2Cl8", "space_group": "P2/m", "property": "band gap", "method": {"name": "HSE06, without phonons or spin–orbit coupling, but for the values that name the coupling", "program": "dft", "known_error": "In our tests on 31 oxides and halides of Zn, Cd, Ga, In, Ge, Sn or Sb, HSE06's gap was nearly always narrower than the measured one, by 0.55 eV on average."}, "notes": ["The change that spin–orbit coupling makes to the gap is from HSE06 made self-consistent with it.", "Coordinates of k are in the reciprocal axes of the conventional cell."], "structure": {"cell": {"a": 6.317, "b": 8.195, "c": 6.629, "beta": 91.07}, "sites": [["Na", "1a", 0, 0, 0], ["Y", "1b", 0, 0.5, 0], ["Sn", "2l", 0.5, 0.2451, 0.5], ["Cl", "2m", 0.2627, 0, 0.6515], ["Cl", "2n", 0.2212, 0.5, 0.6692], ["Cl", "4o", 0.2402, 0.2599, 0.1446]], "relaxed_in": "r²SCAN+rVV10", "starting_structure": "a calculated one from the Alexandria database"}, "values": {"band_gap_eV": 3.95, "gap_type": "indirect, but nearly direct", "valence_top_at": "zone-boundary point k = (0.5, 0, 0)", "conduction_bottom_at": "zone-boundary point k = (0, 0, 0.5)", "least_direct_gap_eV": 3.96, "least_direct_gap_at": "zone-boundary point k = (0.5, 0, 0)", "band_gap_with_spin_orbit_eV": 3.85, "gap_type_with_spin_orbit": "direct, or nearly so", "least_direct_gap_with_spin_orbit_eV": 3.85}, "ground_state": {"method": "r²SCAN+rVV10", "program": "dft", "energy_above_hull_meV_per_atom": 47, "band_gap_eV": 3.35, "band_gap_with_spin_orbit_eV": 3.26, "magnetic_order": "none"}, "run_times": {"this_property": ["HSE06 single point with band energies, 2 runs (12 atoms): 13 s (12 k-points, bands at 1 k-point) and 19 s (16 k-points, bands at 5 k-points) on 16 vCPUs (Intel Xeon).", "HSE06+SOC single point with band energies (12 atoms, 12 k-points, bands at 1 k-point): 21 s on 16 vCPUs (AMD EPYC).", "Together these used 14 vCPU-minutes."]}}